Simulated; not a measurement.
{"formula": "Ba4GaO", "space_group": "Pmn2_1", "property": "relaxed structure and formation energy", "method": {"name": "r²SCAN", "program": "dft", "known_error": "On alloys and other crystals with few anions or none in our tests, it missed measured formation enthalpies by 0.05 eV per atom and volumes by 1.5% on average. Its competing phases and elements may have used any of our builds. Put on one zero, their energies agreed within 0.13 meV per atom in nine of ten, but about one magnetic run in fifty ended in another state."}, "notes": ["The hull is built from a list of measured and predicted phases of these elements, in the same method. Most of those were relaxed by a learned potential and then loosely by DFT, which in a few left the potential's cell as it was.", "The states at the Fermi level are averaged over about 0.1 eV.", "A label such as Ba1 counts that element's sites, in the structure's order.", "The formation energy is relative to bcc Ba, α-Ga and O₂ molecules.", "r²SCAN can give a metal moments that are too large, or that the real one lacks, and can choose the wrong order."], "caution": "Some of these results are doubtful; see the notes after them.", "values": {"formation_energy_eV_per_atom": -1.058, "energy_above_hull_meV_per_atom": 39, "cohesive_energy_eV_per_atom": 3.36, "band_gap_eV": 0.0, "states_at_fermi_level_per_eV_per_atom": 0.56, "unenhanced_sommerfeld_coefficient_mJ_per_K2_per_mol_of_atoms": 1.32, "density_g_per_cm3": 4.34, "volume_Å3_per_atom": 40.46, "magnetic_order": "ferromagnetic", "kind_of_order_is_decided_in_this_method": false, "net_moment_μB_per_formula_unit": 1.15, "dimensions_of_bonding": 3, "is_polar": true, "nearest_neighbours_Å": {"Ba–O": 2.51, "Ba–Ga": 3.24}, "neighbours": {"Ba1": "2 O at 2.78 and 2.97 Å and 1 Ga at 3.24 Å", "Ba2": "1 O at 2.51 Å and 2 Ga at 3.52 Å", "Ba3": "1 O at 2.54 Å, 3 Ga (1 at 3.63, 1 at 3.88 and 1 at 3.90 Å) and 2 Ba at 3.83 and 3.85 Å", "Ga": "9 Ba at 3.24 to 3.90 Å", "O": "5 Ba at 2.51 to 2.97 Å [OBa₅ trigonal bipyramid]"}, "shortest_distances_of_other_pairs_Å": {"Ba–Ba": 3.79}, "lowest_mixture_of_other_formulas": [{"formula": "Ba2O", "space_group": "Ibam", "share_of_atoms": 0.5, "formation_energy_eV_per_atom": -1.86, "structure_is_from": "our own calculations"}, {"formula": "Ba8Ga7", "space_group": "P2_13", "share_of_atoms": 0.357, "formation_energy_eV_per_atom": -0.468, "structure_is_from": "the Materials Project"}, {"formula": "Ba", "share_of_atoms": 0.143}], "energy_above_that_mixture_meV_per_atom": 39}, "structure": {"cell": {"a": 10.874, "b": 7.765, "c": 5.75}, "sites": [["Ba", "2a", 0, 0.1125, 0], ["Ba", "2a", 0, 0.7907, 0.4953], ["Ba", "4b", 0.1851, 0.3136, 0.4969], ["Ga", "2a", 0, 0.5296, 0.9952], ["O", "2a", 0, 0.114, 0.4832]], "relaxed_in": "r²SCAN", "before_relaxation": {"source": "a calculated one from the Alexandria database", "space_group": "Pmn2_1", "cell": {"a": 10.886, "b": 7.784, "c": 5.919}, "sites": [["Ba", "2a", 0, 0.1126, 0], ["Ba", "2a", 0, 0.7875, 0.4856], ["Ba", "4b", 0.1886, 0.3122, 0.4908], ["Ga", "2a", 0, 0.5346, 0.9847], ["O", "2a", 0, 0.1135, 0.4497]]}}, "notes_on_the_results": {"notes": ["DFT reaches this structure both by itself and after a learned potential has taken the relaxation's first steps. No distortion of lower symmetry was looked for, except any that an order of spins or orbitals brings, so the crystal may be unstable against one.", "Another structure of this formula, one from Alexandria in space group P2_1/m, lies 8 meV per atom above the crystal.", "The magnetic order is undecided, since the lowest states are too close to rank with confidence."]}, "run_times": {"relaxation_and_ground_state": ["The learned potential PET-MAD, first guess at the structure, which DFT may not use (12 atoms): 17 s on 4 vCPUs (AMD EPYC).", "r²SCAN single point, 3 runs (12 atoms): from 19 s (96 k-points, light settings) to 58 s (24 k-points, spin-polarised) on 4 vCPUs (AMD EPYC), summing to 2.0 min.", "r²SCAN single point, 7 runs (spin-polarised, light settings): from 18 s (12 atoms, 96 k-points) to 98 s (24 atoms, 48 k-points) on 16 vCPUs (AMD EPYC), summing to 5.7 min.", "r²SCAN relaxation, 11 runs: from 20 s (12 atoms, 36 k-points, spin-polarised, 4 steps) to 4.3 min (24 atoms, 112 k-points, spin-polarised, 7 steps) on 16 vCPUs (AMD EPYC), summing to 16 min.", "r²SCAN single point with band energies (12 atoms, 224 k-points, bands at 114 k-points, spin-polarised): 71 s on 16 vCPUs (AMD EPYC).", "Together these used 6.3 vCPU-hours."]}}